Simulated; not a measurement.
{"formula": "LaTiO3", "space_group": "Pm-3m", "property": "magnetic ground state among collinear orders", "method": {"name": "r²SCAN+U (U = 1.4 eV on Ti)", "program": "dft", "known_error": "On oxides and halides with a U in our tests, it told rightly whether a magnet has a net moment or is an antiferromagnet in 158 of 184, missed measured ordered moments by 0.3 μB on average, and gave an order to 10 of 11 that really have none. Its competing phases and elements may have used one too. Put on one zero, their energies agreed within 0.13 meV per atom in nine of ten, but about one magnetic run in fifty ended in another state."}, "notes": ["The moments are spins alone, and a site's is that within a sphere whose radius is about 0.4 of its atom's shortest bond.", "The polarisation is averaged over about 0.1 eV.", "A real form can lie above another if it is made at high pressure or temperature. DFT can also misrank two forms, as r²SCAN puts rutile above anatase, and hcp Co above bcc.", "A U can give moments to a compound with one d electron that really has none, as it does the metal SrVO₃, and VO₂, whose ions really pair."], "caution": "Some of these results are doubtful; see the notes after them.", "structure": {"cell": {"a": 3.946}, "sites": [["La", "1a", 0, 0, 0], ["Ti", "1b", 0.5, 0.5, 0.5], ["O", "3c", 0, 0.5, 0.5]], "relaxed_in": "r²SCAN+U (U = 1.4 eV on Ti)", "starting_structure": "a calculated one from the Materials Project"}, "values": {"magnetic_order": "ferromagnetic", "kind_of_order_is_decided_in_this_method": false, "net_moment_μB_per_formula_unit": 0.93, "magnetisation_T": 0.18, "site_moments_μB": {"La": 0.11, "Ti": 0.53}, "list_of_orders": [{"order": "parallel spins", "energy_meV_per_magnetic_atom": 0}, {"order": "spins opposed in 1/3 of the Ti–Ti pairs at 3.95 Å and half at 5.58 Å (0.4 μB on Ti)", "energy_meV_per_magnetic_atom": 9.9}, {"order": "spins opposed in 1/3 of the Ti–Ti pairs at 3.95 Å and 2/3 at 5.58 Å (0.4 μB on Ti)", "energy_meV_per_magnetic_atom": 14.6}, {"order": "spins opposed in 2/3 of the Ti–Ti pairs at 3.95 Å and 2/3 at 5.58 Å (0.3 μB on Ti)", "energy_meV_per_magnetic_atom": 21}]}, "measured": ["Measured on LaTiO3 (Pnma): ordered moment 0.57 μB (for Ti, at a low temperature, by neutron diffraction, on a powder).", "Measured on LaTiO3 (Pnma): ordered moment 0.45 μB (for Ti, 10 K, G-type antiferromagnet, powder neutron diffraction).", "Measured on LaTiO3 (orthorhombic, Pnma): ordered moment 0.46 μB (for Ti).", "Measured on LaTiO3 (phase not stated): saturation moment per atom 0.0014 μB (4.2 K, weak ferromagnet).", "Measured on LaTiO3 (phase not stated): saturation moment per atom 0.0014 μB (polycrystal, 4.2 K, weak ferromagnet, approximate value)."], "ground_state": {"method": "r²SCAN+U", "program": "dft", "energy_above_hull_meV_per_atom": 107}, "notes_on_the_results": {"notes": ["By their coarse meshes of k-points, the list's energies can be several meV off.", "In r²SCAN the crystal comes out with no moments instead.", "The crystal lies 107 meV per atom above another structure of this formula, a measured one (COD 1532652) in space group Pnma.", "The magnetic order is undecided, since the lowest states are too close to rank with confidence. One of them has opposed spins and no net moment, and the values are for another. The pairs that O bridges at over 140° are Ti–O–Ti at 3.95 Å (180°).", "This is the lowest state found from six collinear starts. The list's distances and energies, per Ti, are from rougher runs with fewer k-points, on the structure relaxed from parallel spins. With the two compared states relaxed and with the full k-points, the best other state lies 3.9 meV per Ti higher. The list leaves out the state without moments, which lies at +25.", "The electrons with a U may settle in several states, and this is the lowest that a search found in this cell.", "It isn't a half-metal: the minority spin has a gap of 4.04 eV, but the Fermi level lies 0.22 eV above it.", "The crystal comes out as a metal with its U, which suits insulators: a U favours moments, and an order of charges or orbitals that would open a gap can be missed."]}}